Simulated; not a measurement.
{"formula": "Sc6Ni5", "space_group": "Immm", "property": "surface energy and work function", "of": {"face": "(0 0 1)", "termination": "half a plane of Sc2Ni, with Sc2Ni at 2.18 Å and Ni at 2.36 Å beneath it as cut"}, "method": {"name": "r²SCAN on a slab", "program": "dft", "known_error": "In our r²SCAN tests, work functions were 0.2 eV too low on average and up to 0.7 (37 faces of 16 crystals), and five elements' mean surface energies within 21% of measurement; compounds' are untested."}, "notes": ["The slab has no spin, so any moment that Ni would take up at the face is left out.", "The surface stress is rough: in our test on one face of a metal, it went from 0.8 to 1.9 N/m with the mesh and the thickness.", "The cut leaves half of one plane on each side, and a face that ends in a whole plane can have very different values.", "The cut breaks 21.6 Sc–Ni (2.71 to 2.83 Å), 18.0 Sc–Sc (3.09 to 3.14 Å) and 7.2 Ni–Ni (3.10 Å) bonds per nm², for the two new faces together.", "The slab is bare and stoichiometric. A learned potential (PET-OMat) chose its cut and starting positions, from which r²SCAN relaxed it. A reconstruction may have been missed, and no other thickness was tried."], "values": {"surface_energy_J_per_m2": 1.28, "work_function_eV": 3.07, "tensile_surface_stress_averaged_over_directions_N_per_m": 1.6, "outer_atoms_move_out_from_slab_middle_A": {"Sc": -0.13, "Ni": -0.36}}, "structure": {"cell": {"a": 4.388, "b": 6.329, "c": 13.263}, "sites": [["Sc", "4g", 0, 0.2523, 0], ["Sc", "8l", 0, 0.2463, 0.3356], ["Ni", "2b", 0, 0.5, 0.5], ["Ni", "4i", 0, 0, 0.1655], ["Ni", "4j", 0.5, 0, 0.3221]], "relaxed_in": "r²SCAN", "starting_structure": "a calculated one from the Alexandria database", "slab": {"atoms": 44, "thickness_A": 13.3, "surface_cell": {"a": 4.39, "b": 12.66, "gamma": 90.0}}}, "ground_state": {"method": "r²SCAN", "program": "dft", "energy_above_hull_meV_per_atom": 31, "magnetic_order": "none"}, "notes_on_the_results": {"notes": ["Another cut of this face gives 1.36 J/m², as the mean of its two sides."]}, "run_times": {"this_property": ["The learned potential PET-OMat, first guess at the structure, which DFT may not use (11 atoms): 8 s on 4 vCPUs (Intel Xeon).", "The learned potential PET-OMat, screening and relaxations of candidate slabs, 3 runs (at most 112 atoms): from 40 s (1 face) to 4.6 min (15 faces) on 16 vCPUs, summing to 6.2 min.", "r²SCAN relaxation in a fixed cell, 3 runs (cell with vacuum): from 30 s (22 atoms, 54 k-points, 4 steps) to 41 s (44 atoms, 27 k-points, 5 steps) on 16 vCPUs (AMD EPYC), summing to 1.8 min.", "r²SCAN single point, 4 runs: from 71 s (11 atoms, 1,350 k-points) to 3.6 min (22 atoms, 650 k-points) on 4 vCPUs, summing to 10 min.", "r²SCAN single point, 3 runs: from 47 s (22 atoms, 104 k-points, cell with vacuum) to 1.8 min (11 atoms, 1,170 k-points) on 16 vCPUs, summing to 3.4 min.", "r²SCAN relaxation in a fixed cell (55 atoms, 18 k-points, cell with vacuum, 5 steps): 2.0 min on 16 vCPUs (Intel Xeon).", "r²SCAN single point (55 atoms, 45 k-points, cell with vacuum): 64 s on 16 vCPUs (Intel Xeon).", "Together these used 4.6 vCPU-hours.", "These runs were for 4 cuts of its faces together."]}}